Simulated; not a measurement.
{"formula": "NiMn15O32", "space_group": "R-3m", "property": "orbital make-up of the electronic states", "method": {"name": "r²SCAN+U (U = 2.4 eV on Ni and 1.7 eV on Mn), with Löwdin's projections of the states", "program": "our DFT code", "known_error": "In our tests on eleven compounds of Cr to Ni, VASP's U, which acts on other orbitals than our DFT code's, gave the d states 1 to 9 points more of the valence edge, in one made the lowest empty state another band's, and moved the d states' centre up by up to 0.4 eV and the anion's p down by up to 0.6 in the five where those were compared, while another choice of orbitals often changes a share by 10 to 60% of itself."}, "notes": ["Our DFT code projects the states on free atoms' orbitals, made orthogonal by Löwdin's method, and our own script averages over energy, so counts and shares are approximate.", "A shell's centre is the mean energy of the middle 80% of its filled states, over all its element's atoms, and its marks are the means around their 10% and 90% points. Its count includes its share of the bonds, so a formally empty shell has one too.", "What a shell has below the lowest energy that is counted, as in the 2s bands of N, O and F, is left out, so its count can be short.", "Energies are from the valence-band top, and states are counted down to −12 eV. A shell may have gaps between its marks, so its centre is a mean and needn't be a level. Weight in a distant band can pull a mark far out, and the centre too.", "The U lowers the filled states of the shell that it acts on and raises the empty ones, so these figures depend on its size.", "The shares of the highest filled and the lowest empty state are means over any states that are degenerate with them. Those within 0.3 eV can differ, since a flatter band nearby can outweigh that state.", "The rest of the states lies in shells that aren't named, such as most elements' outer s, or in no orbital, as between the atoms. Most metals' empty p shells aren't projected on, so their neighbours' counts and shares take in part of that weight.", "The remaining notes are on the crystal's structure and ground state.", "In our tests on oxides, the gap in r²SCAN with a U missed measured ones by 0.5 eV on average, and was about as often too wide as too narrow.", "r²SCAN+U can choose the wrong magnetic order, or give one to a crystal that really has none."], "values": {"filled_shells": {"Ni 3d": {"electrons_per_atom": 8.0, "centre_eV": -3.58, "lower_mark_eV": -5.5, "upper_mark_eV": -1.3}, "Mn 3d": {"electrons_per_atom": 4.8, "centre_eV": -3.65, "lower_mark_eV": -5.7, "upper_mark_eV": -1.2}, "O 2p": {"electrons_per_atom": 4.8, "centre_eV": -2.65, "lower_mark_eV": -5.1, "upper_mark_eV": -0.5}}, "shares_within_0.3_eV_of_the_valence_band_top_percent": {"O 2p": 85, "Mn 3d": 12, "Ni 3d": 1, "the rest": 2}, "shares_within_0.3_eV_of_the_conduction_band_bottom_percent": {"O 2p": 44, "Ni 3d": 39, "Mn 3d": 13, "the rest": 3}, "shares_of_the_highest_filled_state_percent": {"O 2p": 86, "Mn 3d": 12, "the rest": 1}, "shares_of_the_lowest_empty_state_percent": {"O 2p": 46, "Ni 3d": 35, "Mn 3d": 15, "the rest": 5}, "other_spins_edge_below_the_valence_band_top_eV": 0.24, "other_spins_edge_above_the_conduction_band_bottom_eV": 0.19, "top_and_bottom_have_opposite_spins": false}, "structure": {"cell": {"a": 11.412, "c": 13.901}, "sites": [["Ni", "3a", 0, 0, 0], ["Mn", "9e", 0.5, 0, 0], ["Mn", "18g", 0.2499, 0, 0.5], ["Mn", "18h", 0.0833, 0.9167, 0.1651], ["O", "6c", 0, 0, 0.2345], ["O", "18h", 0.0732, 0.9268, 0.9142], ["O", "18h", 0.0928, 0.9072, 0.4213], ["O", "18h", 0.167, 0.833, 0.0968], ["O", "36i", 0.0191, 0.2592, 0.2447]], "relaxed_in": "r²SCAN+U (U = 2.4 eV on Ni and 1.7 eV on Mn)", "starting_structure": "a calculated one from the Materials Project"}, "ground_state": {"method": "r²SCAN+U", "program": "our DFT code", "energy_above_hull_meV_per_atom": 81, "magnetic_order": "ferromagnetic"}, "run_times": {"this_property": ["Our DFT code, r²SCAN+U single point with density of states (48 atoms, 3×3×3 k-mesh, 7×7×7 k-mesh for the density of states, spin-polarised): 93 s on 16 vCPUs (AMD EPYC)."]}}